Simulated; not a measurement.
{"material": "amorphous Si₅₃N₂₆H₁₃O₈ at 2.185 g/cm³", "family": "covalent amorphous films", "design": {"base": "Si", "second": "N", "second_percent": 26, "third": "H", "third_percent": 13, "fourth": "O", "fourth_percent": 8, "packing": 85}, "nominal_atomic_percent": {"H": 13.0, "N": 26.0, "O": 8.0, "Si": 53.0}, "method": "Learned potentials (NEPs) cooled 6 melts of about 108 atoms (starting temperature 3500 to 4000 K) at 7.6 to 34 K/ps, at the design's density. Of several coolings of each, the amorphous one of lowest energy was annealed by the learned potential PET-MAD. The amorphous ones were 6 from NEP89. r²SCAN+rVV10 then relaxed each glass's atoms at 0 K. Springs hindered gas molecules from forming while it was hot, and O from bonding to C or H. The density is an input. So fast a quench leaves far more dangling bonds than a real film has, and the composition may really crystallise or unmix. VASP then calculated the cells in r²SCAN+rVV10 at one k-point, without spin. A cell counts as relaxed if no force is over 0.15 eV/Å. A learned potential proposes how the ions follow a strain or a field, and directions in which it slides are pinned. That can leave one cell's modulus a fifth too high. The moduli are Voigt's averages, an upper bound. Neighbours are counted within 0.4 Å of the sum of their covalent radii but not across four-membered rings, and their means are over the atoms other than hydrogen. The mean bond length averages each kind of bond's median, and leaves out bonds to hydrogen. The formation energy is from the elements' crystals and molecules, whose runs had their own cutoff and k-meshes, with no correction. The electrons' responses are plain r²SCAN's. The spectrum is of independent electrons on a finer mesh, with the empty bands raised by HSE06's shift. The index is at 633 nm, from ε∞ in a finite field, with that spectrum's dispersion. A defect's absorption can pull a cell's index below √ε∞.", "check_against_measurements": {"summary": "Against measurements on deposited films, at their measured densities, this method's mean error, and its root-mean-square error in a change, were: Young's modulus 15% high and 31% (9 cases, and 4 with no value); index 31% high and 76% (10 cases, and 7 with no value); dielectric constant κ 4% low and 23% (13 cases, and 1 with no value). Over amorphous materials of all sorts, they were 1% high and 2% for 50 bond lengths, and 1% high and 13% for 53 coordination numbers. The index did no better than predicting no change. No formation energy or thermal conductivity was compared.", "properties": {"Young's modulus": {"bar": "missed, with an error in a change of 31%, against a bar of 22% and 143% for predicting no change", "least_change_taken_as_resolved": "37%"}, "dielectric constant κ": {"bar": "missed, with an error in a change of 23%, against a bar of 15% and 40% for predicting no change", "least_change_taken_as_resolved": "27%"}, "mean bond length": {"bar": "missed, with an error in a change of 2.7% among films, against a bar of 2% and 22% for predicting no change", "least_change_taken_as_resolved": "4%"}, "mean coordination number": {"bar": "missed, with an error in a change of 13% (15% among films), against a bar of 10% and 69% for predicting no change", "least_change_taken_as_resolved": "17%"}}, "failed": {"refractive index": "an error in a change of 76%, against a bar of 3.5% and 18% for predicting no change"}}, "density_g_per_cm3": {"mean": 2.185, "standard_error": 0.0, "cells": 6}, "youngs_modulus_gpa": {"mean": 98.134, "standard_error": 3.452, "cells": 6}, "refractive_index": {"mean": 2.677, "standard_error": 0.051, "cells": 3}, "static_dielectric_constant": {"mean": 10.267, "standard_error": 1.626, "cells": 3}, "mean_coordination": {"mean": 3.484, "standard_error": 0.004, "cells": 6}, "mean_bond_length_angstrom": {"mean": 1.97, "standard_error": 0.005, "cells": 6}, "formation_energy_ev_per_atom": {"mean": -0.678, "standard_error": 0.011, "cells": 6}, "pressure_gpa": {"mean": -1.635, "standard_error": 0.368, "cells": 6}, "reuss_lower_bound_on_youngs_modulus_gpa": 93.527, "neighbours": {"H": {"N": {"number": 0.212, "median_distance_angstrom": 1.017}, "Si": {"number": 0.824, "median_distance_angstrom": 1.488}}, "N": {"H": {"number": 0.107, "median_distance_angstrom": 1.017}, "Si": {"number": 2.888, "median_distance_angstrom": 1.747}}, "O": {"Si": {"number": 2.0, "median_distance_angstrom": 1.64}}, "Si": {"H": {"number": 0.203, "median_distance_angstrom": 1.488}, "N": {"number": 1.414, "median_distance_angstrom": 1.747}, "O": {"number": 0.301, "median_distance_angstrom": 1.64}, "Si": {"number": 2.029, "median_distance_angstrom": 2.379}}}, "notes_on_the_results": {"remarks": ["Cell 1 gave no response to a field. Its ε∞ was very uneven or far too large, as a level in the gap can make it, and is left out.", "HSE06's highest filled and lowest empty levels at Γ, which may be a defect's, lie 1.16, 0.57, 0.81, 1.56 eV apart in the cells. It puts the six levels on each side of the gap 0.49 eV further apart, on average, than r²SCAN does.", "The cells' own indices are 2.745, 2.710, 2.581.", "These cells' mean spectrum absorbs at the index's wavelength (α is about 40,000 cm⁻¹), so that figure is the real part."]}, "run_times": ["melt and quenches on learned NEPs in LAMMPS, and an anneal on PET-MAD-S 1.6, 6 runs (106 to 112 atoms): 5,525 to 6,458 s each on 4 vCPUs (AMD EPYC).", "r²SCAN+rVV10 relaxation in VASP, 6 runs (106 to 112 atoms): 562 to 1,104 s each on 16 vCPUs (AMD EPYC, Intel Xeon).", "r²SCAN response to a field in VASP, 4 runs (107 to 112 atoms): 725 to 2,804 s each on 16 vCPUs (AMD EPYC, Intel Xeon).", "r²SCAN response to a field in VASP (again, by damped steps, as the Born charges had missed their sum rule), 3 runs (107 to 109 atoms): 2,035 to 4,123 s each on 16 vCPUs (AMD EPYC, Intel Xeon).", "r²SCAN+rVV10 force constants in VASP, 4 runs (107 to 112 atoms): 887 to 996 s each on 16 vCPUs (AMD EPYC).", "r²SCAN+rVV10 elastic constants in VASP, 6 runs (106 to 112 atoms): 732 to 2,238 s each on 16 vCPUs (AMD EPYC, Intel Xeon).", "HSE06 levels in VASP, 4 runs (107 to 112 atoms): 95 to 158 s each on 16 vCPUs (AMD EPYC, Intel Xeon).", "r²SCAN optical spectrum in VASP, 4 runs (107 to 112 atoms): 383 to 828 s each on 16 vCPUs (AMD EPYC, Intel Xeon)."]}